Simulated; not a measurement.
{"formula": "Ag2BiScSe4", "space_group": "P2/m", "property": "electric field gradients and quadrupole couplings", "method": {"name": "r²SCAN", "program": "dft", "known_error": "In our tests on 74 crystals, 83 quadrupole couplings of various elements lay typically 10% from the measured ones, and within 25% four times in five, though small ones can be far off."}, "notes": ["The gradients are for atoms at rest. Vzz is the tensor's principal value of largest size. A coupling is the size of eQVzz/h, for the isotope's tabulated quadrupole moment Q (Stone, IAEA, INDC(NDS)-0833, 2021, and for Bi arXiv:2503.19488). A site's number counts its element's sites in the structure's order. The gradients are calculated with harder PAW data than usual, which can change the gradients at elements other than Bi by about a tenth.", "Spin–orbit coupling is left out, which can move the gradients at and beside Bi. In our tests it moved some heavy elements' by next to nothing, and Bi's in Bi₂Se₃ by over half.", "The remaining notes are on the crystal's structure and ground state.", "r²SCAN puts Cu's and Ag's filled d levels too high, so such a compound's gap is typically 0.6 to 1.1 eV too narrow, and can close.", "With spin–orbit coupling a gap in r²SCAN is usually too narrow, so it needn't be nearer the real one than the gap without."], "structure": {"cell": {"a": 6.968, "b": 4.046, "c": 7.096, "beta": 109.87}, "sites": [["Ag", "1a", 0, 0, 0], ["Ag", "1f", 0, 0.5, 0.5], ["Bi", "1e", 0.5, 0.5, 0], ["Sc", "1g", 0.5, 0, 0.5], ["Se", "2m", 0.2508, 0, 0.7313], ["Se", "2n", 0.2623, 0.5, 0.267]], "relaxed_in": "r²SCAN", "starting_structure": "a calculated one from the Alexandria database"}, "values": {"sites": {"Ag1": {"Vzz_1e21_V_per_m2": 1.25, "asymmetry": 0.65}, "Ag2": {"Vzz_1e21_V_per_m2": 0.88, "asymmetry": 0.07}, "Bi": {"Vzz_1e21_V_per_m2": 2.27, "asymmetry": 0.65, "Vzz_axis": "at 51° to its shortest bond (to Se)", "isotope": "209Bi", "quadrupole_coupling_size_MHz": 23.2, "highest_NQR_line_MHz": 3.73}, "Sc": {"Vzz_1e21_V_per_m2": 0.52, "asymmetry": 0.29, "isotope": "45Sc", "quadrupole_coupling_size_MHz": 2.77, "highest_NQR_line_MHz": 0.588}, "Se1": {"Vzz_1e21_V_per_m2": -11.3, "asymmetry": 0.25}, "Se2": {"Vzz_1e21_V_per_m2": 10.1, "asymmetry": 0.13}}}, "ground_state": {"method": "r²SCAN", "program": "dft", "energy_above_hull_meV_per_atom": 35, "magnetic_order": "none"}, "notes_on_the_results": {"notes": ["By Löwdin's projections, Bi's p orbital along the axis of Vzz holds 0.76 electrons, and the two across it 0.78 each on average. These counts move charge from anions to cations, so they compare only between sites with like neighbours, and to about 0.03 electron. In our tests an imbalance of under 0.2 electron followed the gradient poorly."]}, "run_times": {"this_property": ["r²SCAN single point with electric field gradients (8 atoms, 224 k-points, 800 eV cutoff): 46 s on 4 vCPUs (AMD EPYC).", "r²SCAN single point (8 atoms, 224 k-points): 27 s on 4 vCPUs (AMD EPYC).", "Together these used 4.9 vCPU-minutes."]}}